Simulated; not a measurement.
{"formula": "Y2Si4CN6", "space_group": "P2_1/c", "property": "surface energy and band edges", "of": {"face": "(0 1 0)", "termination": "Si, with 2 N at 0.60 Å beneath it as cut"}, "method": {"name": "r²SCAN on a slab, with HSE06 for the band edges that are marked so", "program": "dft", "known_error": "In our tests on ten faces, ionisation energies were on average 0.4 eV off in HSE06 and 0.8 in r²SCAN, and up to 1.1 and 1.7 too low (MgO), and seven faces' affinities 0.3 and 0.4 eV off on average, and up to 0.9 and 1.2; the surface energy is untested."}, "notes": ["The band edges are the crystal's own, and leave out the face's states in the gap.", "The cut isn't flat, but goes round some atoms.", "The slab is bare and stoichiometric. A learned potential (PET-OMat) chose its cut and starting positions, from which r²SCAN relaxed it, with its middle held. A reconstruction may have been missed.", "The remaining notes are on the crystal's structure and ground state.", "The gap in r²SCAN is typically 20 to 30% too narrow, by our tests."], "caution": "Some of these results are doubtful; see the notes after them.", "structure": {"cell": {"a": 5.921, "b": 9.922, "c": 11.882, "beta": 119.63}, "sites": [["Y", "4e", 0.1562, 0.0875, 0.4185], ["Y", "4e", 0.1703, 0.066, 0.9053], ["Si", "4e", 0.1772, 0.2276, 0.659], ["Si", "4e", 0.2993, 0.706, 0.8238], ["Si", "4e", 0.3362, 0.7119, 0.5792], ["Si", "4e", 0.495, 0.5205, 0.2496], ["C", "4e", 0.4762, 0.7085, 0.2466], ["N", "4e", 0.0037, 0.2097, 0.0018], ["N", "4e", 0.0184, 0.2378, 0.2455], ["N", "4e", 0.2015, 0.054, 0.6371], ["N", "4e", 0.2603, 0.5361, 0.7788], ["N", "4e", 0.4405, 0.5441, 0.6016], ["N", "4e", 0.4614, 0.7155, 0.9901]], "relaxed_in": "r²SCAN", "starting_structure": "a calculated one from the Materials Project", "slab": {"atoms": 156, "thickness_A": 29.8, "surface_cell": {"a": 5.92, "b": 10.33, "gamma": 90.3}}}, "values": {"surface_energy_J_per_m2": 1.8, "ionisation_energy_eV": 4.21, "electron_affinity_eV": 0.64, "ionisation_energy_hse06_eV": 4.66, "electron_affinity_hse06_eV": 0.3, "gap_at_face_eV": 2.51, "filled_surface_states_above_valence_top_eV": 0.55, "empty_surface_states_below_conduction_bottom_eV": 0.52, "tensile_surface_stress_averaged_over_directions_N_per_m": 0.6, "outer_atoms_move_out_from_slab_middle_A": {"Si": -0.41}}, "ground_state": {"method": "r²SCAN", "program": "dft", "energy_above_hull_meV_per_atom": 0, "magnetic_order": "none"}, "notes_on_the_results": {"notes": ["The lowest of the face's empty states lies only 1.15 eV under the vacuum level, and so may reach well outside the face.", "The cut breaks 9.8 Y–N (2.35 to 2.38 Å) and 3.3 Si–C (1.87 Å) bonds per nm², besides 4.9 Y–Y (3.65 to 3.68 Å) contacts, for the two new faces together."]}, "run_times": {"this_property": ["The learned potential PET-OMat, first guess at the structure, which DFT may not use (52 atoms): 13 s on 4 vCPUs (AMD EPYC).", "The learned potential PET-OMat, screening and relaxations of candidate slabs, 4 runs: from 3.9 min (at most 128 atoms, 1 face) to 16 min (at most 200 atoms, 6 faces) on 16 vCPUs (AMD EPYC), summing to 35 min.", "r²SCAN relaxation in a fixed cell, 6 runs (6 k-points, cell with vacuum): from 23 s (52 atoms, 6 steps) to 89 s (156 atoms, 7 steps) on 16 vCPUs (AMD EPYC), summing to 5.3 min.", "r²SCAN single point, 12 runs: from 11 s (52 atoms, 36 k-points) to 71 s (156 atoms, 8 k-points, cell with vacuum) on 16 vCPUs (AMD EPYC), summing to 6.0 min.", "r²SCAN single point with band energies, 4 runs: from 8 s (52 atoms, 18 k-points, bands at 1 k-point) to 2.8 min (156 atoms, 8 k-points, bands at 22 k-points, cell with vacuum) on 16 vCPUs (AMD EPYC), summing to 6.4 min.", "r²SCAN single point with band energies (52 atoms, 8 k-points, bands at 1 k-point): 20 s on 4 vCPUs (AMD EPYC).", "HSE06 single point with band energies (52 atoms, 8 k-points, bands at 1 k-point): 39 s on 16 vCPUs (AMD EPYC).", "HSE06 single point, 3 runs (cell with vacuum): from 74 s (52 atoms, 6 k-points) to 2.4 min (104 atoms, 3 k-points) on 16 vCPUs (AMD EPYC), summing to 5.8 min.", "Together these used 16 vCPU-hours.", "These runs were for 3 cuts of its faces together."]}}